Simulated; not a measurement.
{"series": "Ions by the loss of Cp from MCp(CO)(CNMe), in the gas", "what_changes": "the central atom, M", "about": "These values are gathered from the members' own records, and the series may have further members that aren't given here. A pair of members is compared in the methods that have both. The methods disagree on it if two put it in opposite orders, each by more than any stated margin, and it's otherwise too close to tell if one is within that margin. Signs are counted likewise. A percentage is null where the mean size is within the margin. Agreement between methods doesn't show that they're right.", "quantities": [{"quantity": "the threshold at 0 K of dissociative attachment, with the electron on what is lost, in eV", "methods_and_checks": ["A threshold is the least energy that an electron has to bring for the parts at rest, with no barrier or resonance calculated, and a negative one means that the step gives out energy. Single points in PySCF, in a triple-zeta basis with diffuse functions (quadruple zeta for CCSD(T)), on ωB97X-D3(BJ) structures, with a shared spin–orbit shift and, unless the value is vertical, zero-point energy. A member may never have been made. Each ion has the lowest form that any start reached. Other isomers weren't searched for, and may lie lower. Thresholds of attachment aren't checked against measurements."], "members": [{"member": "e⁻ + MnCp(CO)(CNMe) → Mn(CO)(CNMe) + Cp⁻", "note": "The methods disagree on the spin of MnCp(CO)(CNMe): the singlet is lower in B2GP-PLYP-D3(BJ), by up to 0.10 eV. The relaxed MnCp(CO)(CNMe) is taken as the triplet in every method. In the reference determinant of B2GP-PLYP-D3(BJ), MnCp(CO)(CNMe) is a mixture of spins (⟨S²⟩ is 2.58, against 2.00 for a pure triplet), which makes B2GP-PLYP-D3(BJ) less sure. Its own record has more doubts.", "ωB97M-V": 1.96, "PBE0-D3(BJ)": 1.6, "r²SCAN-D4": 1.77, "B2GP-PLYP-D3(BJ)": 1.7}, {"member": "e⁻ + CoCp(CO)(CNMe) → Co(CO)(CNMe) + Cp⁻", "note": "In the reference determinant of B2GP-PLYP-D3(BJ), Co(CO)(CNMe) is a mixture of spins (⟨S²⟩ is 1.02, against 0.75 for a pure doublet), which makes B2GP-PLYP-D3(BJ) less sure.", "ωB97M-V": 1.37, "PBE0-D3(BJ)": 1.44, "r²SCAN-D4": 1.84, "B2GP-PLYP-D3(BJ)": 1.73}, {"member": "e⁻ + RhCp(CO)(CNMe) → Rh(CO)(CNMe) + Cp⁻", "ωB97M-V": 1.6, "PBE0-D3(BJ)": 1.77, "r²SCAN-D4": 1.96, "B2GP-PLYP-D3(BJ)": 1.99}, {"member": "e⁻ + IrCp(CO)(CNMe) → Ir(CO)(CNMe) + Cp⁻", "ωB97M-V": 1.97, "PBE0-D3(BJ)": 2.12, "r²SCAN-D4": 2.1, "B2GP-PLYP-D3(BJ)": 2.26}], "agreement": {"margin": 0.05, "all methods": {"on_each_member's_sign": {"agree": 4, "disagree": 0}, "on_each_pair's_order": {"agree": 3, "disagree": 2, "too_close_to_tell": 1}}, "PBE0-D3(BJ) against ωB97M-V": {"on_each_member's_sign": {"agree": 4, "disagree": 0}, "on_each_pair's_order": {"agree": 4, "disagree": 1, "too_close_to_tell": 1}, "mean_difference": 0.0075, "mean_absolute_difference_as_percent_of_the_mean_size": 10.9, "mean_absolute_difference_in_changes_between_members_as_percent_of_their_mean_size": 77.3}, "r²SCAN-D4 against ωB97M-V": {"on_each_member's_sign": {"agree": 4, "disagree": 0}, "on_each_pair's_order": {"agree": 3, "disagree": 2, "too_close_to_tell": 1}, "mean_difference": 0.193, "mean_absolute_difference_as_percent_of_the_mean_size": 16.7, "mean_absolute_difference_in_changes_between_members_as_percent_of_their_mean_size": 102.3}, "B2GP-PLYP-D3(BJ) against ωB97M-V": {"on_each_member's_sign": {"agree": 4, "disagree": 0}, "on_each_pair's_order": {"agree": 3, "disagree": 1, "too_close_to_tell": 2}, "mean_difference": 0.195, "mean_absolute_difference_as_percent_of_the_mean_size": 18.8, "mean_absolute_difference_in_changes_between_members_as_percent_of_their_mean_size": 93.5}}}, {"quantity": "the threshold at 0 K of dissociative ionisation, in eV", "methods_and_checks": ["A threshold is the least energy that an electron has to bring for the parts at rest, with no barrier or resonance calculated, and a negative one means that the step gives out energy. Single points in PySCF, in a triple-zeta basis with diffuse functions (quadruple zeta for CCSD(T)), on ωB97X-D3(BJ) structures, with a shared spin–orbit shift and, unless the value is vertical, zero-point energy. A member may never have been made. Each ion has the lowest form that any start reached. Other isomers weren't searched for, and may lie lower. The check that follows covers only the members that are marked as within it. On 16 measured thresholds of dissociative ionisation (of halomethanes, three hydrides and three carbonyls), ωB97M-V is off by a mean of 0.25 eV (2.1%), which passes the limit of 3% that was set beforehand, as do its trends."], "members": [{"member": "e⁻ + MnCp(CO)(CNMe) → Mn(CO)(CNMe)⁺ + Cp + 2 e⁻", "note": "The methods disagree on the spin of MnCp(CO)(CNMe): the singlet is lower in B2GP-PLYP-D3(BJ), by up to 0.10 eV. The relaxed MnCp(CO)(CNMe) is taken as the triplet in every method. In the reference determinant of B2GP-PLYP-D3(BJ), MnCp(CO)(CNMe) is a mixture of spins (⟨S²⟩ is 2.58, against 2.00 for a pure triplet), which makes B2GP-PLYP-D3(BJ) less sure.", "ωB97M-V": 8.77, "PBE0-D3(BJ)": 8.8, "r²SCAN-D4": 9.43, "B2GP-PLYP-D3(BJ)": 8.85}, {"member": "e⁻ + CoCp(CO)(CNMe) → Co(CO)(CNMe)⁺ + Cp + 2 e⁻", "ωB97M-V": 8.78, "PBE0-D3(BJ)": 8.96, "r²SCAN-D4": 9.77, "B2GP-PLYP-D3(BJ)": 10.18}, {"member": "e⁻ + RhCp(CO)(CNMe) → Rh(CO)(CNMe)⁺ + Cp + 2 e⁻", "note": "The methods disagree on the spin of Rh(CO)(CNMe)⁺: the triplet is lower in ωB97M-V, by up to 0.06 eV. The relaxed Rh(CO)(CNMe)⁺ is taken as the singlet in every method.", "ωB97M-V": 10.22, "PBE0-D3(BJ)": 10.34, "r²SCAN-D4": 10.51, "B2GP-PLYP-D3(BJ)": 10.83}, {"member": "e⁻ + IrCp(CO)(CNMe) → Ir(CO)(CNMe)⁺ + Cp + 2 e⁻", "note": "The triplet of Ir(CO)(CNMe)⁺ lies too close to its singlet to be sure of its spin.", "ωB97M-V": 11.27, "PBE0-D3(BJ)": 11.32, "r²SCAN-D4": 11.31, "B2GP-PLYP-D3(BJ)": 11.64}], "agreement": {"margin": 0.05, "all methods": {"on_each_member's_sign": {"agree": 4, "disagree": 0}, "on_each_pair's_order": {"agree": 5, "disagree": 0, "too_close_to_tell": 1}}, "PBE0-D3(BJ) against ωB97M-V": {"on_each_member's_sign": {"agree": 4, "disagree": 0}, "on_each_pair's_order": {"agree": 5, "disagree": 0, "too_close_to_tell": 1}, "mean_difference": 0.095, "mean_absolute_difference_as_percent_of_the_mean_size": 1.0, "mean_absolute_difference_in_changes_between_members_as_percent_of_their_mean_size": 5.8}, "r²SCAN-D4 against ωB97M-V": {"on_each_member's_sign": {"agree": 4, "disagree": 0}, "on_each_pair's_order": {"agree": 5, "disagree": 0, "too_close_to_tell": 1}, "mean_difference": 0.495, "mean_absolute_difference_as_percent_of_the_mean_size": 5.1, "mean_absolute_difference_in_changes_between_members_as_percent_of_their_mean_size": 36.0}, "B2GP-PLYP-D3(BJ) against ωB97M-V": {"on_each_member's_sign": {"agree": 4, "disagree": 0}, "on_each_pair's_order": {"agree": 5, "disagree": 0, "too_close_to_tell": 1}, "mean_difference": 0.615, "mean_absolute_difference_as_percent_of_the_mean_size": 6.3, "mean_absolute_difference_in_changes_between_members_as_percent_of_their_mean_size": 47.0}}}, {"quantity": "the threshold at 0 K of dissociative attachment, with the electron on what remains, in eV", "methods_and_checks": ["A threshold is the least energy that an electron has to bring for the parts at rest, with no barrier or resonance calculated, and a negative one means that the step gives out energy. Single points in PySCF, in a triple-zeta basis with diffuse functions (quadruple zeta for CCSD(T)), on ωB97X-D3(BJ) structures, with a shared spin–orbit shift and, unless the value is vertical, zero-point energy. A member may never have been made. Each ion has the lowest form that any start reached. Other isomers weren't searched for, and may lie lower. Thresholds of attachment aren't checked against measurements."], "members": [{"member": "e⁻ + MnCp(CO)(CNMe) → Mn(CO)(CNMe)⁻ + Cp", "note": "The methods disagree on the spin of MnCp(CO)(CNMe): the singlet is lower in B2GP-PLYP-D3(BJ), by up to 0.10 eV. The relaxed MnCp(CO)(CNMe) is taken as the triplet in every method. The methods disagree on the spin of Mn(CO)(CNMe)⁻: the quintet is lower in r²SCAN-D4, by up to 0.14 eV. The relaxed Mn(CO)(CNMe)⁻ is taken as the triplet in every method. Its own record has more doubts.", "ωB97M-V": 2.89, "PBE0-D3(BJ)": 2.7, "r²SCAN-D4": 2.86, "B2GP-PLYP-D3(BJ)": 3.29}, {"member": "e⁻ + CoCp(CO)(CNMe) → Co(CO)(CNMe)⁻ + Cp", "note": "The methods disagree on the spin of Co(CO)(CNMe)⁻: the triplet is lower in B2GP-PLYP-D3(BJ), by up to 1.20 eV. The relaxed Co(CO)(CNMe)⁻ is taken as the singlet in every method. The double hybrid lies 1.49 eV outside the other functionals' range for this value. Either side may be wrong, as where one determinant describes a species badly. Its own record has more doubts.", "ωB97M-V": 2.66, "PBE0-D3(BJ)": 2.52, "r²SCAN-D4": 2.72, "B2GP-PLYP-D3(BJ)": 4.21}, {"member": "e⁻ + RhCp(CO)(CNMe) → Rh(CO)(CNMe)⁻ + Cp", "ωB97M-V": 2.36, "PBE0-D3(BJ)": 2.09, "r²SCAN-D4": 1.84, "B2GP-PLYP-D3(BJ)": 1.95}, {"member": "e⁻ + IrCp(CO)(CNMe) → Ir(CO)(CNMe)⁻ + Cp", "note": "ωB97M-V lies 0.32 eV outside the other functionals' range for this value, so the main value is unsure. In smaller compounds of transition metals where it did so, CCSD(T) usually lay towards the others.", "ωB97M-V": 2.71, "PBE0-D3(BJ)": 2.39, "r²SCAN-D4": 2.06, "B2GP-PLYP-D3(BJ)": 2.32}], "agreement": {"margin": 0.05, "all methods": {"on_each_member's_sign": {"agree": 4, "disagree": 0}, "on_each_pair's_order": {"agree": 4, "disagree": 1, "too_close_to_tell": 1}}, "PBE0-D3(BJ) against ωB97M-V": {"on_each_member's_sign": {"agree": 4, "disagree": 0}, "on_each_pair's_order": {"agree": 5, "disagree": 0, "too_close_to_tell": 1}, "mean_difference": -0.23, "mean_absolute_difference_as_percent_of_the_mean_size": 8.7, "mean_absolute_difference_in_changes_between_members_as_percent_of_their_mean_size": 37.8}, "r²SCAN-D4 against ωB97M-V": {"on_each_member's_sign": {"agree": 4, "disagree": 0}, "on_each_pair's_order": {"agree": 5, "disagree": 0, "too_close_to_tell": 1}, "mean_difference": -0.285, "mean_absolute_difference_as_percent_of_the_mean_size": 11.9, "mean_absolute_difference_in_changes_between_members_as_percent_of_their_mean_size": 159.8}, "B2GP-PLYP-D3(BJ) against ωB97M-V": {"on_each_member's_sign": {"agree": 4, "disagree": 0}, "on_each_pair's_order": {"agree": 4, "disagree": 1, "too_close_to_tell": 1}, "mean_difference": 0.287, "mean_absolute_difference_as_percent_of_the_mean_size": 25.9, "mean_absolute_difference_in_changes_between_members_as_percent_of_their_mean_size": 406.7}}}]}